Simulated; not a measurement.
{"formula": "SrZrSb", "space_group": "P4/nmm", "property": "Bader charges", "method": {"name": "r²SCAN+rVV10, with Bader's analysis of the density", "program": "our DFT code", "known_error": "In our tests on over 100 crystals, our DFT code's and VASP's mean charges of an element differed by 0.01 e in the median, and by about 0.3 e at most, in perchlorates, where our DFT code's match a calculation with all the electrons."}, "notes": ["A Bader charge is not an oxidation state: in a salt it's usually smaller, and in an alloy it also counts how the atoms share the space.", "Our own script averages the atoms' charges, and gives any maximum of the density on a bond between two like atoms of a non-metal or metalloid to those atoms.", "Electrons between the atoms, as in an electride, count as an atom's unless the density has a maximum there.", "The values leave out spin–orbit coupling."], "caution": "The crystal's structure or ground state is in some doubt; see the notes after the results.", "values": {"mean_charges_e": {"Sr": 1.3, "Zr": 0.62, "Sb": -1.92}, "mean_basin_volumes_Å3": {"Sr": 21.3, "Zr": 22.1, "Sb": 43.9}}, "structure": {"origin_choice": 2, "cell": {"a": 4.474, "c": 8.722}, "sites": [["Sr", "2c", 0.25, 0.25, 0.3446], ["Zr", "2a", 0.75, 0.25, 0], ["Sb", "2c", 0.25, 0.25, 0.7599]], "relaxed_in": "r²SCAN+rVV10", "starting_structure": "a calculated one from the Alexandria database"}, "ground_state": {"method": "r²SCAN+rVV10", "program": "our DFT code", "energy_above_hull_meV_per_atom": 87, "magnetic_order": "antiferromagnetic", "kind_of_order_is_decided_in_this_method": false}, "notes_on_the_results": {"notes": ["The remaining notes are on the crystal's structure and ground state.", "The magnetic order is undecided, since the lowest states are too close to rank with confidence. Only some starts reach its moments, and DFT often gives such a metal moments that the real one lacks, so this one's may not be real."]}, "run_times": {"this_property": ["Our DFT code, r²SCAN+rVV10 single point with Bader charges (12 atoms, 256 k-points, spin-polarised): 1.8 min on 16 vCPUs (Intel Xeon)."]}}